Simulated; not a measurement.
{"formula": "RuZn7", "space_group": "Fm-3m", "property": "orbital make-up of the electronic states", "method": {"name": "r²SCAN, with Löwdin's projections of the states", "program": "our DFT code", "known_error": "In our tests on 61 crystals, our DFT code and VASP agreed within 0.05 eV on a centre and 1 point on a share nine times in ten, but another choice of orbitals often changes a share by 10 to 60% of itself, and typically moves a centre by 0.1 eV, or by 0.3 for an early metal's d and 0.7 for a metal's p."}, "notes": ["Our DFT code projects the states on free atoms' orbitals, made orthogonal by Löwdin's method, and our own script averages over energy, so counts and shares are approximate."], "caution": "Some of these results are doubtful; see the notes after them.", "values": {"filled_shells": null, "shares_at_the_fermi_level_percent": null}, "structure": {"cell": {"a": 7.603}, "sites": [["Ru", "4a", 0, 0, 0], ["Zn", "4b", 0.5, 0.5, 0.5], ["Zn", "24d", 0, 0.25, 0.25]], "relaxed_in": "r²SCAN", "starting_structure": "a calculated one from the Alexandria database"}, "ground_state": {"method": "r²SCAN", "program": "our DFT code", "energy_above_hull_meV_per_atom": 57, "magnetic_order": "ferromagnetic", "kind_of_order_is_decided_in_this_method": false}, "notes_on_the_results": {"notes": ["A run for this analysis departs from the ground state's: a moment differs by 0.37 μB. So one of the two isn't converged, or they are in different states. For that reason its figures, which follow, don't count as the crystal's values. Filled states per atom, of the shells that this analysis covers, with their centre, and in brackets their mean energies around the 10% and the 90% mark: Ru 4d, 8.1 electrons at −2.30 eV (−5.04 to −0.79); Zn 3d, 10.0 electrons at −7.96 eV (−8.69 to −7.35). Energies are from the Fermi level, and states are counted down to −12 eV, or −17 for Zn 3d. A shell may have gaps between its marks, and a little weight in a distant band can pull either one far out.", "A run for this analysis departs from the ground state's: a moment differs by 0.37 μB. So one of the two isn't converged, or they are in different states. For that reason its figures, which follow, don't count as the crystal's values. States at the Fermi level, per eV and per atom of each element: Ru 4d 1.523 and Zn 3d 0.010. So the states there are 42% Ru 4d, 2% Zn 3d and 56% in other orbitals. All the states, of both spins, per eV and atom: 0.452 at the Fermi level. Below it they average 0.381 over 0.3 eV and 0.278 over 1.5 eV, and above it 0.481 and 0.299. Within 1.5 eV of the Fermi level, and averaged over about 0.1 eV, that density is highest (0.49) at +0.15 eV, and stays above half of that from −0.38 to +0.78 eV. It is lowest (0.17) at the lower end of that range.", "The remaining notes are on the crystal's structure and ground state.", "The magnetic order is undecided, since the lowest states are too close to rank with confidence. DFT often gives a metal weak moments that the real one lacks, so this one's may not be real."]}, "run_times": {"this_property": ["Our DFT code, r²SCAN single point with density of states, 4 runs (8 atoms, 15×15×15 k-mesh for the density of states, spin-polarised): from 16 s (8×8×8 k-mesh) to 33 s (12×12×12 k-mesh) on 16 vCPUs (AMD EPYC), summing to 97 s."]}}